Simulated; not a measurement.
{"formula": "LiCu3ZrSe4", "space_group": "P-43m", "property": "band gap", "method": {"name": "HSE06, without phonons or spin–orbit coupling, but for the values that name the coupling", "program": "dft", "known_error": "In our tests on nine compounds of Cu with an early transition metal, HSE06 was usually too wide, by 0.3 eV on average, and in two such oxides of Ag it was within 0.25."}, "values": {"band_gap_eV": 2.67, "gap_type": "indirect", "valence_top_at": "R", "conduction_bottom_at": "X", "least_direct_gap_eV": 2.89, "least_direct_gap_at": "Γ", "band_gap_with_spin_orbit_eV": 2.66}, "structure": {"cell": {"a": 5.812}, "sites": [["Li", "1a", 0, 0, 0], ["Cu", "3c", 0, 0.5, 0.5], ["Zr", "1b", 0.5, 0.5, 0.5], ["Se", "4e", 0.2503, 0.2503, 0.2503]], "relaxed_in": "r²SCAN", "starting_structure": "a calculated one from the Open Quantum Materials Database"}, "ground_state": {"method": "r²SCAN", "program": "dft", "energy_above_hull_meV_per_atom": 29, "band_gap_eV": 1.94, "magnetic_order": "none"}, "notes_on_the_results": {"notes": ["The gap with spin–orbit coupling is HSE06's, less the 0.01 eV that the coupling takes from the gap in r²SCAN on this structure."]}, "run_times": {"this_property": ["HSE06 single point with band energies (9 atoms, 54 k-points, bands at 3 k-points): 24 s on 16 vCPUs (Intel Xeon).", "r²SCAN+SOC single point with band energies (9 atoms, 54 k-points, with a search for the band edges over many further k-points): 22 s on 16 vCPUs (Intel Xeon).", "Together these used 12 vCPU-minutes.", "Of these, the runs added for a study of the band edges with spin–orbit coupling (methods run: r²SCAN+SOC) used 5.9 vCPU-minutes.", "A calculation may also rest on runs that weren't added for it."]}}